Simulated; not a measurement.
{"formula": "In4GaBi", "space_group": "P4/mmm", "property": "plasma frequency and Fermi velocity", "method": {"name": "r²SCAN", "program": "The DFT code and BoltzTraP2 26.3.1", "known_error": "In our tests on 28 metals, its plasma frequencies missed the measured ones by 13% in the median and were mostly too high, most of all in the magnets Fe and FeSn, at 1.7 and 2.6 times the measured."}, "notes": ["BoltzTraP2 interpolated the bands from 2100 irreducible k-points. The sums over the Fermi surface are at 300 K, without spin–orbit coupling. The plasma frequency is Drude's, unscreened. All electrons are taken to have one mean free path λ, which isn't calculated. Correlations that make electrons heavier are left out."], "values": {"plasma_frequency_eV": 8.3, "rms_fermi_velocity_1e5_m_per_s": 12.3, "resistivity_times_mean_free_path_1e-16_ohm_m2": 9.13, "lowest_plasma_frequency_eV": 7.85, "highest_plasma_frequency_eV": 8.52, "resistivity_times_mean_free_path_along_best_axis_1e-16_ohm_m2": 8.67, "resistivity_times_mean_free_path_along_worst_axis_1e-16_ohm_m2": 10.2}, "structure": {"cell": {"a": 3.929, "c": 10.166}, "sites": [["In", "2g", 0, 0, 0.3186], ["In", "2h", 0.5, 0.5, 0.152], ["Ga", "1a", 0, 0, 0], ["Bi", "1d", 0.5, 0.5, 0.5]], "relaxed_in": "r²SCAN", "starting_structure": "a calculated one from the Alexandria database"}, "ground_state": {"method": "r²SCAN", "program": "dft", "energy_above_hull_meV_per_atom": 113, "magnetic_order": "none"}, "notes_on_the_results": {"notes": ["The plasma frequency is 8.52 eV in the ab plane and 7.85 along c, with a root mean square of 8.30. On their own k-mesh, these sums have 0.46 states per eV and atom at the Fermi level.", "The resistivity times λ is 8.67 × 10⁻¹⁶ Ω m² in the ab plane and 10.2 along c, with a harmonic mean of 9.13."]}, "run_times": {"this_property": ["r²SCAN single point with band energies, 2 runs (6 atoms, 294 k-points): 10 s (bands at 56 k-points) and 12 s (bands at 140 k-points) on 4 vCPUs (AMD EPYC).", "r²SCAN single point with band energies, 7 runs (6 atoms, 294 k-points): from 8 s (bands at 315 k-points) to 28 s (bands at 2,100 k-points) on 16 vCPUs (AMD EPYC), summing to 88 s.", "BoltzTraP2, band interpolation and Boltzmann transport, 5 runs (6 atoms): from 13 s (8 bands, 56 irreducible k-points) to 41 s (10 bands, 2,100 irreducible k-points) on 4 vCPUs (Intel Xeon), summing to 1.9 min.", "Together these used 33 vCPU-minutes."]}}